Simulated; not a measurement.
{"formula": "Rb2Al2Si3O10", "space_group": "Fdd2", "property": "lattice thermal conductivity", "of": {"temperature_K": 300}, "method": {"name": "the phonons' Boltzmann equation with three-phonon, four-phonon and isotope scattering, and wave-like tunnelling between branches, on forces from r²SCAN", "program": "The DFT code, phono3py 4.13 and FourPhonon 1.3, with our own scripts for the force constants", "known_error": "In our test of r²SCAN near 300 K on 7 crystals with such strongly damped phonons, it was typically a factor of 1.4 from the measured value, and mostly too low."}, "notes": ["The crystal is taken as perfectly ordered, and any mixing of its elements on one kind of site, as in a solid solution, would usually lower the conductivity, and greatly if their masses differ widely.", "The conductivity is a mean over directions, for the perfect lattice as it is at 0 K, whether or not that survives to this temperature.", "The force constants were fitted to the forces in 70 randomly displaced supercells, with Born charges found by perturbation theory with r²SCAN.", "The strongest bonds set the cubic forces' share, which says little of a loosely held atom.", "The carriers' medians are weighted by the heat that each mode carries, and that of the free path needn't be the product of the other two. These medians follow whichever modes still carry the heat, so more scattering can raise them.", "The carriers' speed along a direction is only its part that way, and the figures that name no direction are of the mean.", "Branches are counted from the lowest at each wavevector.", "The phonons' mesh has 180 wavevectors, and a listed mode's share of the heat is that of all its equivalent wavevectors together. The modes nearest Γ also stand for the longer waves that the mesh misses, so their shares, and those of the lowest frequencies, depend on the mesh. The four-phonon rates are sampled at random, so the lifetime and share of a mode that is scattered mostly that way can be far off.", "Tunnelling between branches is in the conductivity, and is left out of the shares of the heat and of the medians.", "Wavevectors q are in the reciprocal axes of the conventional cell. After ≡ comes the shortest equivalent one.", "The remaining notes are on the crystal's structure and ground state.", "The gap in r²SCAN is typically 20 to 30% too narrow, by our tests."], "caution": "Some of these results are doubtful; see the notes after them.", "values": {"conductivity_W_per_m_K": 1.2, "conductivity_by_axis_W_per_m_K": {"a": 0.78, "b": 0.94, "c": 1.8}, "isotopically_pure_conductivity_W_per_m_K": 1.2, "conductivity_in_100_nm_grains_W_per_m_K": 1.1, "conductivity_by_axis_within_one_100_nm_grain_W_per_m_K": {"a": 0.74, "b": 0.93, "c": 1.8}, "frequency_below_which_heat_is_carried_in_100_nm_grains_cm-1": {"50%": 224, "90%": 571}, "percent_of_heat_by_the_lowest_three_branches_in_100_nm_grains": 12, "lattice_thermal_diffusivity_mm2_per_s": 0.66, "isochoric_heat_capacity_MJ_per_m3_K": 1.78, "heat_carriers": {"median_free_path_nm": 1.6, "median_speed_km_per_s": 1.8, "median_lifetime_ps": 0.97, "percent_of_heat_capacity_that_carries_half_the_heat": 8.7}, "heat_carriers_along_the_best_direction": {"median_speed_km_per_s": 1.8, "median_lifetime_ps": 0.9, "percent_of_heat_capacity_that_carries_half_the_heat": 5.7}, "heat_carriers_along_the_worst_direction": {"median_speed_km_per_s": 1.2, "median_lifetime_ps": 1.1, "percent_of_heat_capacity_that_carries_half_the_heat": 1.5}, "frequency_below_which_heat_is_carried_cm-1": {"50%": 221, "90%": 565}, "percent_of_heat_by_frequency_cm-1": {"0 to 100": 28, "100 to 200": 17, "200 to 300": 26, "300 to 400": 13, "400 to 500": 6, "500 to 600": 4, "600 to 700": 4, "over 700": 2}, "percent_of_heat_by_branch": {"1": 5, "2": 6, "3": 3, "4": 0, "5": 2, "6": 3, "7 to 102": 80}, "modes_that_carry_the_most_heat": [{"branch": 2, "at": "q = (1/3, 0, 0)", "equivalent_wavevectors": 2, "frequency_cm-1": 22, "speed_km_per_s": 3.1, "lifetime_ps": 15, "percent_of_heat": 2.7}, {"branch": 3, "at": "q = (1/3, 0, 0)", "equivalent_wavevectors": 2, "frequency_cm-1": 24, "speed_km_per_s": 3.5, "lifetime_ps": 8.0, "percent_of_heat": 1.8}, {"branch": 1, "at": "q = (0, 0, 1/5)", "equivalent_wavevectors": 2, "frequency_cm-1": 26, "speed_km_per_s": 2.4, "lifetime_ps": 5.1, "percent_of_heat": 1.0}, {"branch": 7, "at": "q = (1/3, 0, 1/5)", "equivalent_wavevectors": 4, "frequency_cm-1": 57, "speed_km_per_s": 3.2, "lifetime_ps": 1.9, "percent_of_heat": 0.9}, {"branch": 1, "at": "q = (1/3, 0, 0)", "equivalent_wavevectors": 2, "frequency_cm-1": 15, "speed_km_per_s": 2.3, "lifetime_ps": 8.1, "percent_of_heat": 0.8}, {"branch": 2, "at": "q = (0, 1/3, 0)", "equivalent_wavevectors": 2, "frequency_cm-1": 21, "speed_km_per_s": 2.9, "lifetime_ps": 5.5, "percent_of_heat": 0.8}, {"branch": 2, "at": "q = (1/3, 1/3, 0)", "equivalent_wavevectors": 4, "frequency_cm-1": 22, "speed_km_per_s": 2.3, "lifetime_ps": 4.4, "percent_of_heat": 0.8}, {"branch": 1, "at": "q = (0, 1/3, 0)", "equivalent_wavevectors": 2, "frequency_cm-1": 16, "speed_km_per_s": 2.5, "lifetime_ps": 7.1, "percent_of_heat": 0.8}], "heat_capacity_weighted_anharmonic_linewidth_percent_of_frequency": 4.5, "cubic_forces_at_classical_thermal_displacements_percent_of_harmonic": 14, "four_phonon_percent_of_heat_carrying_phonons_scattering": 20, "tunnelling_percent_of_conductivity": 44}, "structure": {"cell": {"a": 17.266, "b": 18.605, "c": 6.522}, "sites": [["Rb", "16b", 0.0464, 0.187, 0], ["Al", "16b", 0.04, 0.0933, 0.4887], ["Si", "8a", 0, 0, 0.8714], ["Si", "16b", 0.1022, 0.4668, 0.7471], ["O", "16b", 0.0452, 0.0595, 0.7384], ["O", "16b", 0.0548, 0.4175, 0.9058], ["O", "16b", 0.0599, 0.1861, 0.4813], ["O", "16b", 0.0633, 0.459, 0.5171], ["O", "16b", 0.1033, 0.0501, 0.317]], "relaxed_in": "r²SCAN", "starting_structure": "a calculated one from the Materials Project"}, "ground_state": {"method": "r²SCAN", "program": "dft", "energy_above_hull_meV_per_atom": 14, "magnetic_order": "none"}, "notes_on_the_results": {"notes": ["The conductivity would be 16% higher without four-phonon scattering, and 2% higher in the relaxation-time approximation.", "Our own correction for the longest sound waves, which phono3py's mesh samples poorly, gives 3% of the conductivity.", "The grains' walls are taken to scatter every phonon. The conductivity in grains includes 0.52 W/(m K) of tunnelling, which was calculated again with the walls' scattering added to the modes' widths. The values by axis within one grain include tunnelling.", "Tunnelling isn't calculated again for the mean values without four-phonon scattering and with one isotope of each element, but is held at 0.51 W/(m K).", "By the fitted force constants, the lowest optical mode at Γ is 38 cm⁻¹, with 94% of its kinetic energy on Rb; and the lowest mode of the waves that double the cell, at the zone-boundary point q = (0, 0, 1) ≡ (1, 1, 0), is 30 cm⁻¹, with 86% of its kinetic energy on Rb. Under 40 cm⁻¹ the fit can be off by tens of cm⁻¹, and can hide a weak instability. A mode can be low because its atoms are heavy, so these shares needn't show which atom is held most loosely.", "At 300 K its phonons are strongly damped. Heat then also shifts their frequencies, which is left out, and can change the value by a third or more.", "A separate calculation of its harmonic spectrum, by frozen waves, found no imaginary mode at its own wavevectors."]}, "run_times": {"this_property": ["Drawing of randomly displaced supercells: 5 s on 4 vCPUs (AMD EPYC).", "r²SCAN single point, 72 runs: from 7 s (102 atoms, 2 k-points) to 32 s (170 atoms, 4 k-points) on 16 vCPUs (AMD EPYC), summing to 19 min.", "r²SCAN single point, 2 runs (102 atoms, 1 k-point): 16 to 17 s each on 4 vCPUs (AMD EPYC).", "r²SCAN DFPT permittivity and Born charges with their ground state (34 atoms, 24 k-points, further k-points of its own for the field's response): 23 s on 16 vCPUs (AMD EPYC).", "phono3py and FourPhonon, phonon Boltzmann transport with three-phonon scattering and randomly sampled four-phonon processes, after a fit of force constants to given forces (34 atoms, 180 three-phonon q-points): 18 min on 16 vCPUs (AMD EPYC).", "Together these used 10 vCPU-hours."]}}